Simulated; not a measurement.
{"formula": "C8H18BrLiN2O4", "space_group": "Fdd2", "property": "phonon spectrum", "method": {"name": "harmonic phonons by finite displacements in r²SCAN+rVV10", "program": "The DFT code for the forces and phonopy 4.13 for the interpolation, with our own scripts for the force constants and sums", "known_error": "In our tests of r²SCAN on insulators without moments, the highest optical frequency at Γ, without any longitudinal shift, was typically 1.3% from the measured one (91 crystals) and the entropy at 298 K 1.2% (62), with nine in ten within about 6 and 4%, but one soft polar mode was 30% too low."}, "notes": ["The force constants are from frozen waves at 5 distinct wavevectors, on a superlattice that is at least 18 Å across.", "The LO–TO splitting is from Born charges and ε∞ found by perturbation theory with r²SCAN.", "The sums over the modes are given whether or not the crystal survives to each temperature, and leave out anharmonicity and thermal expansion.", "An instability between the calculated wavevectors could be missed, as could a weak one to a uniform strain.", "The Debye temperature is that of a Debye spectrum with the same mean frequency, and can lie far from the usual one, which rests on the sound waves.", "The dispersion's lines are in the reciprocal axes of the conventional cell, and run from Γ up to the wave that doubles the primitive cell. A point with * is interpolated, which is least sure for the lowest branches, and can make a real mode imaginary. At ζ = 0 the longitudinal modes have their shift for that direction. Only the lowest and the highest modes are listed, and … stands for the rest.", "Wavevectors q are in the reciprocal axes of the conventional cell.", "The remaining notes are on the crystal's structure and ground state.", "The gap in r²SCAN+rVV10 is typically 20 to 30% too narrow, by our tests."], "caution": "Some of these results are doubtful; see the notes after them.", "values": {"has_imaginary_modes": null, "highest_frequency_cm-1": 3167, "optical_frequencies_at_gamma_cm-1": [38, 43, 46, 50, 56, 63, 66, 67, 73, 76, 81, 83, 84, 97, 98, 100, 108, 115, 120, 120, 129, 132, 132, 145, 145, 155, 155, 155, 160, 160, 165, 168, 170, 182, 203, 208, 211, 224, 253, 260, 265, 266, 267, 288, 289, 292, 304, 361, 362, 370, 373, 380, 381, 384, 387, 411, 414, 424, 425, 449, 455, 465, 467, 482, 486, 513, 525, 537, 538, 590, 590, 591, 591, 711, 712, 720, 724, 878, 879, 880, 882, 941, 944, 948, 950, 972, 973, 976, 976, 1014, 1014, 1014, 1015, 1022, 1023, 1025, 1028, 1078, 1080, 1081, 1082, 1157, 1159, 1160, 1162, 1185, 1190, 1191, 1193, 1259, 1260, 1263, 1266, 1303, 1305, 1309, 1314, 1354, 1357, 1359, 1362, 1411, 1411, 1413, 1415, 1416, 1419, 1430, 1433, 1435, 1437, 1442, 1443, 1459, 1462, 1462, 1463, 1464, 1466, 1469, 1472, 1476, 1476, 1478, 1478, 1481, 1486, 1486, 1491, 1495, 1502, 1504, 1506, 1507, 1513, 1515, 1515, 1524, 1525, 1527, 1530, 1630, 1633, 1637, 1690, 2865, 2869, 2878, 2886, 2981, 2981, 2986, 2986, 3032, 3033, 3033, 3033, 3042, 3042, 3043, 3044, 3086, 3086, 3086, 3086, 3121, 3121, 3121, 3122, 3139, 3140, 3141, 3141, 3152, 3153, 3153, 3154, 3167, 3167, 3167, 3167], "frequencies_at_zone_boundary_cm-1": {"q = (1/2, 1/2, 1/2)": [27, 30, 44, 45, 47, 49, 56, 57, 62, 65, 67, 74, 76, 81, 86, 88, 92, 102, 103, 107, 110, 117, 122, 125, 128, 132, 142, 148, 153, 153, 159, 159, 162, 164, 168, 188, 190, 202, 206, 216, 218, 240, 262, 263, 264, 268, 289, 292, 294, 300, 361, 361, 362, 372, 382, 382, 384, 385, 413, 422, 426, 428, 451, 458, 460, 466, 487, 489, 519, 531, 532, 538, 590, 591, 591, 592, 712, 717, 719, 723, 879, 880, 880, 881, 942, 947, 948, 950, 973, 974, 975, 976, 1014, 1014, 1014, 1015, 1022, 1024, 1025, 1027, 1079, 1080, 1080, 1082, 1157, 1159, 1161, 1162, 1186, 1190, 1191, 1192, 1261, 1261, 1262, 1264, 1305, 1309, 1310, 1311, 1356, 1358, 1359, 1360, 1412, 1412, 1413, 1414, 1417, 1426, 1428, 1434, 1438, 1439, 1441, 1443, 1460, 1460, 1463, 1463, 1466, 1466, 1469, 1472, 1474, 1477, 1477, 1478, 1482, 1484, 1486, 1487, 1495, 1501, 1504, 1507, 1510, 1513, 1514, 1515, 1526, 1526, 1528, 1529, 1632, 1635, 1655, 1681, 2866, 2874, 2882, 2888, 2981, 2981, 2986, 2987, 3032, 3033, 3033, 3033, 3042, 3043, 3043, 3044, 3086, 3086, 3086, 3086, 3121, 3121, 3122, 3122, 3140, 3140, 3141, 3141, 3152, 3153, 3153, 3154, 3167, 3167, 3167, 3167], "q = (0, 1, 0)": [28, 28, 36, 36, 45, 45, 51, 51, 61, 61, 69, 69, 77, 77, 92, 92, 94, 94, 104, 104, 114, 114, 121, 121, 130, 130, 142, 142, 160, 160, 164, 164, 165, 165, 169, 169, 197, 197, 209, 209, 232, 232, 262, 262, 267, 267, 290, 290, 297, 297, 362, 362, 372, 372, 382, 382, 383, 383, 414, 414, 426, 426, 451, 451, 467, 467, 491, 491, 520, 520, 538, 538, 590, 590, 592, 592, 714, 714, 723, 723, 879, 879, 881, 881, 943, 943, 950, 950, 973, 973, 976, 976, 1014, 1014, 1014, 1014, 1022, 1022, 1026, 1026, 1080, 1080, 1081, 1081, 1158, 1158, 1161, 1161, 1188, 1188, 1192, 1192, 1259, 1259, 1265, 1265, 1305, 1305, 1311, 1311, 1355, 1355, 1361, 1361, 1411, 1411, 1414, 1414, 1418, 1418, 1433, 1433, 1438, 1438, 1445, 1445, 1460, 1460, 1465, 1465, 1468, 1468, 1470, 1470, 1474, 1474, 1478, 1478, 1482, 1482, 1486, 1486, 1497, 1497, 1507, 1507, 1508, 1508, 1517, 1517, 1527, 1527, 1528, 1528, 1631, 1631, 1671, 1671, 2865, 2865, 2897, 2897, 2981, 2981, 2986, 2986, 3033, 3033, 3033, 3033, 3043, 3043, 3043, 3043, 3086, 3086, 3086, 3086, 3121, 3121, 3122, 3122, 3140, 3140, 3141, 3141, 3153, 3153, 3153, 3153, 3167, 3167, 3167, 3167], "q = (0, 0, 1)": [39, 39, 42, 42, 47, 47, 59, 59, 60, 60, 74, 74, 89, 89, 89, 89, 92, 92, 104, 104, 112, 112, 122, 122, 130, 130, 138, 138, 155, 155, 160, 160, 161, 161, 186, 186, 194, 194, 211, 211, 228, 228, 261, 261, 267, 267, 293, 293, 295, 295, 360, 360, 362, 362, 382, 382, 384, 384, 421, 421, 429, 429, 457, 457, 460, 460, 487, 487, 528, 528, 533, 533, 590, 590, 592, 592, 716, 716, 720, 720, 880, 880, 880, 880, 946, 946, 948, 948, 974, 974, 975, 975, 1014, 1014, 1015, 1015, 1024, 1024, 1025, 1025, 1079, 1079, 1081, 1081, 1157, 1157, 1162, 1162, 1190, 1190, 1190, 1190, 1261, 1261, 1263, 1263, 1309, 1309, 1309, 1309, 1357, 1357, 1359, 1359, 1412, 1412, 1413, 1413, 1425, 1425, 1430, 1430, 1438, 1438, 1441, 1441, 1461, 1461, 1463, 1463, 1467, 1467, 1472, 1472, 1473, 1473, 1477, 1477, 1485, 1485, 1486, 1486, 1499, 1499, 1505, 1505, 1508, 1508, 1518, 1518, 1527, 1527, 1528, 1528, 1634, 1634, 1667, 1667, 2874, 2874, 2880, 2880, 2981, 2981, 2986, 2986, 3032, 3032, 3033, 3033, 3042, 3042, 3044, 3044, 3086, 3086, 3086, 3086, 3121, 3121, 3122, 3122, 3140, 3140, 3141, 3141, 3153, 3153, 3153, 3153, 3167, 3167, 3167, 3167], "q = (1, 0, 0)": [44, 44, 48, 48, 52, 52, 57, 57, 63, 63, 74, 74, 81, 81, 88, 88, 94, 94, 106, 106, 115, 115, 120, 120, 130, 130, 142, 142, 153, 153, 157, 157, 161, 161, 182, 182, 200, 200, 212, 212, 223, 223, 261, 261, 268, 268, 289, 289, 298, 298, 359, 359, 364, 364, 382, 382, 385, 385, 422, 422, 427, 427, 458, 458, 460, 460, 486, 486, 530, 530, 533, 533, 591, 591, 591, 591, 715, 715, 720, 720, 879, 879, 880, 880, 945, 945, 949, 949, 973, 973, 976, 976, 1014, 1014, 1016, 1016, 1024, 1024, 1025, 1025, 1078, 1078, 1082, 1082, 1157, 1157, 1162, 1162, 1188, 1188, 1192, 1192, 1261, 1261, 1264, 1264, 1308, 1308, 1310, 1310, 1358, 1358, 1359, 1359, 1412, 1412, 1413, 1413, 1426, 1426, 1426, 1426, 1440, 1440, 1440, 1440, 1459, 1459, 1461, 1461, 1466, 1466, 1474, 1474, 1476, 1476, 1478, 1478, 1481, 1481, 1487, 1487, 1500, 1500, 1506, 1506, 1510, 1510, 1517, 1517, 1526, 1526, 1528, 1528, 1633, 1633, 1669, 1669, 2874, 2874, 2878, 2878, 2982, 2982, 2986, 2986, 3032, 3032, 3033, 3033, 3042, 3042, 3044, 3044, 3086, 3086, 3086, 3086, 3121, 3121, 3122, 3122, 3140, 3140, 3141, 3141, 3153, 3153, 3154, 3154, 3167, 3167, 3167, 3167]}, "dispersion_cm-1": {"(ζ, 0, 0)": {"ζ = 0": [0, 0, 0, 38, 46, 46, 50, 56, 64, 66, 67, 74, 75, 81, 83, 87, 97, "…", 3153, 3154, 3167, 3167, 3167, 3167], "ζ = 1/2*": [25, 31, 39, 43, 47, 51, 56, 61, 63, 65, 74, 74, 75, 82, 82, "…", 3154, 3167, 3167, 3167, 3167], "ζ = 1": [44, 44, 48, 48, 52, 52, 57, 57, 63, 63, 74, 74, 81, 81, 88, 88, 94, 94, 106, 106, 115, 115, 120, 120, 131, 131, 142, 142, 153, 153, "…", 3141, 3141, 3153, 3153, 3154, 3154, 3167, 3167, 3167, 3167]}, "(0, ζ, 0)": {"ζ = 0": [0, 0, 0, 39, 43, 46, 51, 56, 63, 66, 67, 73, 79, 81, 83, 84, 98, "…", 3154, 3167, 3167, 3167, 3167], "ζ = 1/2*": [19, 22, 35, 39, 43, 48, 51, 59, 60, 64, 67, 69, 76, 80, 81, "…", 3154, 3167, 3167, 3167, 3167], "ζ = 1": [28, 28, 36, 36, 45, 45, 51, 51, 61, 61, 69, 69, 77, 77, 92, 92, 94, 94, 104, 104, 114, 114, 121, 121, 130, 130, 142, 142, 160, 160, "…", 3141, 3141, 3153, 3153, 3153, 3153, 3167, 3167, 3167, 3167]}, "(0, 0, ζ)": {"ζ = 0": [0, 0, 0, 38, 43, 46, 50, 57, 63, 66, 67, 73, 75, 83, 83, 84, 97, 98, "…", 3153, 3154, 3167, 3167, 3167, 3167], "ζ = 1/2*": [22, 33, 38, 42, 44, 53, 55, 56, 61, 64, 70, 73, 75, 84, 86, "…", 3153, 3154, 3167, 3167, 3167, 3167], "ζ = 1": [39, 39, 42, 42, 47, 47, 59, 59, 60, 60, 73, 73, 89, 89, 89, 89, 92, 92, 104, 104, 112, 112, 122, 122, 130, 130, 138, 138, 155, 155, "…", 3141, 3141, 3153, 3153, 3153, 3153, 3167, 3167, 3167, 3167]}}, "density_of_states": {"bin_width_cm-1": 200, "percent_of_modes": [18, 10, 9, 2, 6, 10, 6, 20, 2, 0, 0, 0, 0, 0, 4, 14]}, "mean_frequency_cm-1": 1209, "mean_frequency_by_element_cm-1": {"Li": 427, "C": 826, "O": 477, "N": 840, "H": 1691, "Br": 65}, "debye_temperature_of_the_mean_frequency_K": 2320, "widest_gap_cm-1": 1174, "branch_groups": [{"branches": 42, "range_cm-1": [0, 253], "kinetic_energy_percent": {"C": 35, "O": 30, "Br": 14, "H": 13}}, {"branches": 4, "range_cm-1": [260, 269], "kinetic_energy_percent": {"H": 95}}, {"branches": 4, "range_cm-1": [288, 304], "kinetic_energy_percent": {"H": 86}}, {"branches": 8, "range_cm-1": [359, 387], "kinetic_energy_percent": {"C": 39, "H": 32, "O": 18}}, {"branches": 4, "range_cm-1": [411, 436], "kinetic_energy_percent": {"Li": 76}}, {"branches": 4, "range_cm-1": [449, 467], "kinetic_energy_percent": {"H": 34, "N": 28, "C": 28}}, {"branches": 2, "range_cm-1": [482, 494], "kinetic_energy_percent": {"Li": 72, "O": 10}}, {"branches": 4, "range_cm-1": [513, 546], "kinetic_energy_percent": {"O": 39, "C": 20, "N": 17, "H": 15}}, {"branches": 4, "range_cm-1": [590, 592], "kinetic_energy_percent": {"C": 54, "H": 29, "O": 16}}, {"branches": 4, "range_cm-1": [711, 724], "kinetic_energy_percent": {"C": 44, "O": 43, "H": 11}}, {"branches": 4, "range_cm-1": [878, 882], "kinetic_energy_percent": {"C": 57, "H": 24, "N": 17}}, {"branches": 4, "range_cm-1": [941, 950], "kinetic_energy_percent": {"C": 44, "O": 35, "H": 14}}, {"branches": 4, "range_cm-1": [972, 976], "kinetic_energy_percent": {"C": 50, "H": 34, "N": 12}}, {"branches": 8, "range_cm-1": [1014, 1028], "kinetic_energy_percent": {"C": 39, "H": 39, "N": 17}}, {"branches": 4, "range_cm-1": [1078, 1082], "kinetic_energy_percent": {"H": 82, "C": 15}}, {"branches": 4, "range_cm-1": [1157, 1162], "kinetic_energy_percent": {"H": 65, "C": 22, "N": 13}}, {"branches": 4, "range_cm-1": [1185, 1193], "kinetic_energy_percent": {"H": 59, "C": 22, "N": 17}}, {"branches": 4, "range_cm-1": [1259, 1266], "kinetic_energy_percent": {"H": 55, "C": 24, "N": 21}}, {"branches": 4, "range_cm-1": [1303, 1314], "kinetic_energy_percent": {"H": 70, "C": 15, "N": 13}}, {"branches": 4, "range_cm-1": [1354, 1362], "kinetic_energy_percent": {"H": 69, "C": 20}}, {"branches": 12, "range_cm-1": [1411, 1447], "kinetic_energy_percent": {"H": 69, "C": 21}}, {"branches": 24, "range_cm-1": [1459, 1518], "kinetic_energy_percent": {"H": 88}}, {"branches": 4, "range_cm-1": [1524, 1530], "kinetic_energy_percent": {"H": 90}}, {"branches": 4, "range_cm-1": [1630, 1690], "kinetic_energy_percent": {"C": 67, "O": 27}}, {"branches": 4, "range_cm-1": [2864, 2907], "kinetic_energy_percent": {"H": 92}}, {"branches": 4, "range_cm-1": [2981, 2989], "kinetic_energy_percent": {"H": 94}}, {"branches": 4, "range_cm-1": [3032, 3034], "kinetic_energy_percent": {"H": 97}}, {"branches": 4, "range_cm-1": [3041, 3044], "kinetic_energy_percent": {"H": 97}}, {"branches": 4, "range_cm-1": [3086, 3087], "kinetic_energy_percent": {"H": 91}}, {"branches": 4, "range_cm-1": [3121, 3122], "kinetic_energy_percent": {"H": 90}}, {"branches": 4, "range_cm-1": [3139, 3141], "kinetic_energy_percent": {"H": 90}}, {"branches": 4, "range_cm-1": [3152, 3154], "kinetic_energy_percent": {"H": 90}}, {"branches": 4, "range_cm-1": [3167, 3167], "kinetic_energy_percent": {"H": 91}}], "zero_point_energy_meV_per_atom": 224.9, "vibrational_free_energy_meV_per_atom": {"50 K": 225, "100 K": 223, "200 K": 217, "298 K": 207, "600 K": 159, "1000 K": 60}, "vibrational_entropy_J_per_K_mol_atoms": {"50 K": 1.5, "100 K": 3.9, "200 K": 7.9, "298 K": 11.1, "600 K": 19.3, "1000 K": 27.9}, "isochoric_heat_capacity_J_per_K_mol_atoms": {"50 K": 2.4, "100 K": 4.5, "200 K": 7.1, "298 K": 9.2, "600 K": 14.6, "1000 K": 18.7}, "isochoric_specific_heat_at_298_K_J_per_g_K": 1.06, "mean_on_site_force_constant_N_per_m": {"Li": 80, "C": 857, "O": 425, "N": 854, "H": 230, "Br": 26}, "rms_displacement_along_one_axis_at_298_K_Å": null, "rms_displacement_along_one_axis_at_0_K_Å": null, "rms_displacement_by_axis_at_298_K_Å": null}, "structure": {"cell": {"a": 14.186, "b": 14.751, "c": 12.225}, "sites": [["Li", "8a", 0, 0, 0.001], ["C", "16b", 0.0208, 0.1995, 0.3859], ["C", "16b", 0.0753, 0.2493, 0.041], ["C", "16b", 0.0966, 0.2369, 0.5613], ["C", "16b", 0.1008, 0.1645, 0.1046], ["O", "16b", 0.0555, 0.0931, 0.0894], ["O", "16b", 0.079, 0.4229, 0.417], ["N", "16b", 0.0176, 0.2577, 0.4853], ["H", "16b", 0.0099, 0.1295, 0.4112], ["H", "16b", 0.0296, 0.325, 0.4603], ["H", "16b", 0.0355, 0.2785, 0.8312], ["H", "16b", 0.0752, 0.3097, 0.0925], ["H", "16b", 0.0892, 0.2081, 0.3475], ["H", "16b", 0.0902, 0.1665, 0.5871], ["H", "16b", 0.0922, 0.2822, 0.6313], ["H", "16b", 0.0877, 0.4985, 0.7674], ["H", "16b", 0.12, 0.0079, 0.7284], ["Br", "8a", 0, 0, 0.5676]], "relaxed_in": "r²SCAN+rVV10", "starting_structure": "a measured one from the Crystallography Open Database"}, "ground_state": {"method": "r²SCAN+rVV10", "program": "dft", "energy_above_hull_meV_per_atom": 120, "magnetic_order": "none"}, "notes_on_the_results": {"notes": ["The optical frequencies at Γ are without the shift of the longitudinal modes, which takes none above the highest.", "The zone's boundary is listed only where a wave doubles the cell. The softest mode there has 41% of its kinetic energy on Br, 27% on C and 19% on O.", "A mode at Γ or on the zone's boundary is too soft, beside the calculation's noise, to be sure of its frequency or that it's real, so the displacements are unsettled and may be far off, and the sums at 50 to 200 K are less sure than the rest."]}, "run_times": {"this_property": ["r²SCAN+rVV10 single point, 464 runs: from 13 s (68 atoms, 32 k-points) to 78 s (136 atoms, 16 k-points) on 16 vCPUs, summing to 5.2 h.", "r²SCAN DFPT permittivity and Born charges with their ground state (68 atoms, 16 k-points, further k-points of its own for the field's response): 37 s on 16 vCPUs (Intel Xeon).", "phonopy, phonon spectrum and thermal properties from given force constants (68 atoms): 22 s on 4 vCPUs (AMD EPYC).", "phonopy, phonon density of states from given force constants (68 atoms): 8 s on 4 vCPUs (AMD EPYC).", "phonopy, phonon dispersion from given force constants (68 atoms): 3 s on 4 vCPUs (AMD EPYC).", "Together these used 83 vCPU-hours."]}}